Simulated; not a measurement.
{"formula": "SnSe", "space_group": "Pnma", "property": "dielectric response", "method": {"name": "r²SCAN perturbation theory for the field, and r²SCAN+rVV10 finite displacements for the vibrations, at 0 K", "program": "dft", "known_error": "In our tests against measurements, in r²SCAN, electronic permittivities of main-group and closed-shell compounds were typically 4% too high (65 crystals), and static ones from 20 to 40 were 16% off (20, mostly measured at room temperature)."}, "notes": ["In our tests on crystals that have gaps under 1.5 eV and no Pb or Bi, the electronic permittivity was up to 40% off.", "The indices and the reflectance, at normal incidence, hold well below the gap and above the vibrations, and the polarisability is by Clausius and Mossotti's relation. A single permittivity is a mean over directions, and the single index and the reflectance follow from the mean electronic permittivity. The principal indices are listed lowest first, and the birefringence is their spread.", "Tensors have x along a and y in the plane of a and b, and a Born tensor is that of the atom at its site's listed position, with a row for each direction of the field.", "The listed frequencies are harmonic, at Γ and transverse, with each degenerate set given once. Stability away from Γ wasn't calculated.", "The values leave out spin–orbit coupling."], "caution": "Some of these results are doubtful; see the notes after them.", "structure": {"cell": {"a": 11.528, "b": 4.121, "c": 4.577}, "sites": [["Sn", "4c", 0.1179, 0.25, 0.1162], ["Se", "4c", 0.3536, 0.25, 0.0145]], "relaxed_in": "r²SCAN+rVV10", "starting_structure": "a calculated one from the Open Quantum Materials Database"}, "values": {"static_permittivity": 30.5, "electronic_permittivity": 15.0, "ionic_permittivity": 15.4, "refractive_index": 3.88, "principal_refractive_indices": [3.77, 3.828, 4.029], "birefringence": 0.259, "reflectance_below_the_gap": 0.348, "electronic_polarisability_Å3_per_formula_unit": 10.7, "static_permittivity_tensor": [[28.4, 0, 0], [0, 37.0, 0], [0, 0, 26.1]], "electronic_permittivity_tensor": [[14.7, 0, 0], [0, 16.2, 0], [0, 0, 14.2]], "born_charges_e": [{"site": "Sn", "mean": 3.54, "tensor": [[3.56, 0, 0.07], [0, 3.87, 0], [-0.71, 0, 3.2]]}, {"site": "Se", "mean": -3.54, "tensor": [[-3.56, 0, 0.67], [0, -3.87, 0], [0.68, 0, -3.2]]}], "infrared_active_frequencies_cm-1": [61, 77, 117, 136, 144, 150, 158], "permittivity_that_each_adds": [0.27, 1.06, 6.91, 3.97, 2.1, 0.79, 0.33], "other_optical_frequencies_cm-1": [35, 35, 52, 54, 58, 70, 76, 125, 134, 141, 151, 151, 160, 193], "highest_polar_longitudinal_frequency_cm-1": 190}, "measured": ["Measured: electronic permittivity 18 (single crystal, along b, 295 K, far-infrared reflectance).", "Measured: electronic permittivity 16 (single crystal, along c, 295 K, far-infrared reflectance).", "Measured: refractive index 3.595 (extrapolated to infinite wavelength).", "Measured: refractive index 3.8 (at 589 nm).", "Measured: static permittivity 45 (orthorhombic, distorted NaCl)."], "ground_state": {"method": "r²SCAN+rVV10", "program": "dft", "energy_above_hull_meV_per_atom": 0, "magnetic_order": "none"}, "notes_on_the_results": {"notes": ["Light that passes straight through the layers has indices of 3.770 and 4.029, which differ by 0.259. The least direct gap is only 1.13 eV in r²SCAN+rVV10, whose gaps are usually too narrow, so the electronic permittivity and the figures that grow with it may be too large. In our tests r²SCAN's ε∞ was 7% above measurement in GaAs, but 29% in Cu₂O, whose band edge has d states.", "For a field straight across the layers the static permittivity is 28.4. Of the 15.4 that the ions add to the mean permittivity, 6.91 comes from the vibration at 117 cm⁻¹ (kinetic energy 60% Se and 40% Sn), 3.97 from that at 136 cm⁻¹ (61% Se and 39% Sn) and 2.10 from that at 144 cm⁻¹ (50% Sn and 50% Se). The lowest vibration that adds 0.1 or more is at 61 cm⁻¹ (73% Sn and 27% Se), and adds 0.27. The polar vibrations' mean frequency, weighted by what each adds and taken over inverse squares, is 118 cm⁻¹.", "The lowest optical vibration's kinetic energy is 69% Sn and 31% Se, and the highest one's 65% Se and 35% Sn.", "The structure's symmetry forbids piezoelectricity.", "The remaining notes are on the crystal's structure and ground state.", "The crystal's relaxation began in space group Pmc2_1 with 8 atoms in the primitive cell, and ended within 0.03 Å of the higher symmetry of space group Pnma.", "At its size, the gap in r²SCAN+rVV10 is typically 20 to 40% too narrow, by our tests, and can be under half the real one."]}, "run_times": {"this_property": ["r²SCAN+rVV10 finite-difference Γ-point phonons with their ground state (8 atoms, 100 k-points): 56 s on 16 vCPUs (Intel Xeon).", "r²SCAN DFPT permittivity and Born charges with their ground state (8 atoms, 100 k-points, 440-point k-mesh for the density and further k-points of its own for the field's response): 76 s on 16 vCPUs (AMD EPYC).", "Together these used 35 vCPU-minutes."]}}